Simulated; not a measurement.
{"formula": "Hf2AlC", "space_group": "R-3m", "property": "plasma frequency and Fermi velocity", "method": {"name": "r²SCAN", "program": "The DFT code and BoltzTraP2 26.3.1", "known_error": "In our tests on 28 metals, its plasma frequencies missed the measured ones by 13% in the median and were mostly too high, most of all in the magnets Fe and FeSn, at 1.7 and 2.6 times the measured."}, "notes": ["BoltzTraP2 interpolated the bands from 2317 irreducible k-points. The sums over the Fermi surface are at 300 K, without spin–orbit coupling. The plasma frequency is Drude's, unscreened. All electrons are taken to have one mean free path λ, which isn't calculated. Correlations that make electrons heavier are left out."], "caution": "The crystal's structure or ground state is in some doubt; see the notes after the results.", "structure": {"cell": {"a": 3.264, "c": 21.498}, "sites": [["Hf", "6c", 0, 0, 0.2248], ["Al", "3a", 0, 0, 0], ["C", "3b", 0, 0, 0.5]], "relaxed_in": "r²SCAN", "starting_structure": "a calculated one from the Alexandria database"}, "values": {"plasma_frequency_eV": 4.3, "rms_fermi_velocity_1e5_m_per_s": 6.97, "resistivity_times_mean_free_path_1e-16_ohm_m2": 18.7, "lowest_plasma_frequency_eV": 2.34, "highest_plasma_frequency_eV": 5.0, "resistivity_times_mean_free_path_along_best_axis_1e-16_ohm_m2": 13.9, "resistivity_times_mean_free_path_along_worst_axis_1e-16_ohm_m2": 61.1}, "ground_state": {"method": "r²SCAN", "program": "dft", "energy_above_hull_meV_per_atom": 62, "magnetic_order": "none"}, "notes_on_the_results": {"notes": ["The plasma frequency is 5.00 eV in the ab plane and 2.34 along c, with a root mean square of 4.30. On their own k-mesh, these sums have 0.24 states per eV and atom at the Fermi level.", "The resistivity times λ is 13.9 × 10⁻¹⁶ Ω m² in the ab plane and 61.1 along c, with a harmonic mean of 18.7.", "The remaining notes are on the crystal's structure and ground state.", "Another structure of this formula, one built by analogy in space group P6_3/mmc, lies 38 meV per atom below the crystal."]}, "run_times": {"this_property": ["r²SCAN single point with band energies, 5 runs (4 atoms, 722 k-points): from 9 s (bands at 132 k-points) to 14 s (bands at 320 k-points) on 4 vCPUs (AMD EPYC), summing to 59 s.", "r²SCAN single point with band energies, 2 runs (4 atoms, 722 k-points): 12 s (bands at 2,317 k-points) and 13 s (bands at 968 k-points) on 16 vCPUs (AMD EPYC).", "BoltzTraP2, band interpolation and Boltzmann transport, 4 runs (4 atoms, 3 bands): from 10 s (132 irreducible k-points) to 46 s (2,317 irreducible k-points) on 4 vCPUs (AMD EPYC), summing to 80 s.", "Together these used 16 vCPU-minutes."]}}